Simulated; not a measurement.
{"formula": "HfPdSn", "space_group": "F-43m", "property": "relaxed structure and ground state", "method": {"name": "r²SCAN", "program": "dft", "spin_orbit_shift_from": {"band gap": "r²SCAN+SOC", "formation energy": "r²SCAN+SOC"}, "in_general": "The crystal is relaxed with density functional theory in a plane-wave PAW code, using r²SCAN, a meta-GGA functional, with spin. DFT starts from a learned potential's guess (PET-MAD or PET-OMat) where that lies near the starting structure, and from the starting structure too where the guess goes far. A few collinear magnetic orders are tried wherever a moment survives, and the relaxation keeps the starting symmetry unless such an order lowers it. All this is at 0 K, for perfectly ordered crystals, without zero-point energy, spin–orbit coupling, a Hubbard U or long-range dispersion forces.", "caveats": ["In tests, the formation energies of hafnium's oxides and nitrides differed by up to 0.07 eV per atom between programs that used the same functional."]}, "values": {"volume_Å3_per_atom": 21.07, "density_g_per_cm3": 10.6, "formation_energy_eV_per_atom": -0.774, "cohesive_energy_eV_per_atom": 5.35, "band_gap_eV": 0.48, "least_direct_gap_eV": 1.56, "formation_energy_with_spin_orbit_eV_per_atom": -0.772, "band_gap_with_spin_orbit_eV": 0.48, "magnetic_order": "none"}, "structure": {"cell": {"a": 6.323}, "sites": [["Hf", "4a", 0, 0, 0], ["Pd", "4c", 0.25, 0.25, 0.25], ["Sn", "4b", 0.5, 0.5, 0.5]], "relaxed_in": "r²SCAN", "starting_structure": "a measured one from the Crystallography Open Database", "before_relaxation": {"space_group": "F-43m", "cell": {"a": 6.299}, "sites": [["Hf", "4a", 0, 0, 0], ["Pd", "4c", 0.25, 0.25, 0.25], ["Sn", "4b", 0.5, 0.5, 0.5]]}}, "measured": ["Measured at an unlisted temperature: a = 6.299 Å (Marazza et al., Journal of the Less-Common Metals 39, 341, 1975; COD 1527754). The relaxed volume is 1.1% larger."], "notes_on_the_results": {"notes": ["Relaxed HfPdSn: space group F-43m, 3 atoms in the primitive cell, 21.07 Å³ per atom, 10.60 g/cm³", "Neighbours: Hf has 4 Pd at 2.74 Å and 6 Sn at 3.16 Å. Pd has 4 Sn at 2.74 Å and 4 Hf at 2.74 Å. Sn has 4 Pd at 2.74 Å and 6 Hf at 3.16 Å.", "Formation energy: −0.774 eV per atom, from hcp Hf (space group P6_3/mmc), fcc Pd (space group Fm-3m, ferromagnetic in r²SCAN, unlike the real metal; the moments lower it by about 10 meV per atom) and grey Sn (space group Fd-3m).", "Magnetism: no moments survive from a start with parallel spins.", "Band gap (r²SCAN): 0.48 eV, indirect, from Γ to X. The least direct gap is 1.56 eV, at X.", "Band gap in r²SCAN, with spin–orbit coupling: 0.48 eV, against 0.48 eV without it. With it the least direct gap is 1.37 eV.", "In r²SCAN the coupling raises the formation energy by 0.002 eV per atom, to −0.772."]}, "run_times": {"this_calculation": ["r²SCAN single point, 4 runs (3 atoms): from 3 s (5×5×5 k-mesh, spin-polarised) to 3 s (6×6×6 k-mesh) on 4 vCPUs (AMD EPYC), summing to 12 s.", "r²SCAN relaxation (3 atoms, 7×7×7 k-mesh, 4 steps): 4 s on 4 vCPUs (AMD EPYC).", "r²SCAN single point with band energies, 2 runs (3 atoms, 7×7×7 k-mesh): 3 s (bands at 5 k-points) and 4 s (bands at 73 k-points) on 4 vCPUs (AMD EPYC).", "r²SCAN+SOC single point with band energies (3 atoms, 6×6×6 k-mesh, bands at 9 k-points): 5 s on 4 vCPUs (AMD EPYC).", "Together these used 1.9 vCPU-minutes."]}}